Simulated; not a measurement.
{"formula": "Ba2FeMoO6", "space_group": "Immm", "property": "electric field gradients and quadrupole couplings", "method": {"name": "r²SCAN+U (U = 2.5 eV on Fe and 2.7 eV on Mo)", "program": "dft", "known_error": "In our tests on 74 crystals, none a known magnet or with a U, 83 quadrupole couplings lay typically 10% from the measured ones, but small ones can be far off, and in four salts with nearly degenerate d orbitals Fe's Mössbauer splittings were mostly 1.6 to 3 times too large."}, "notes": ["The gradients are for atoms at rest. Vzz is the tensor's principal value of largest size. A coupling is the size of eQVzz/h, for the isotope's tabulated quadrupole moment Q (Stone, IAEA, INDC(NDS)-0833, 2021). A site's number counts its element's sites in the structure's order.", "The gradients are those of the magnetic state, whose order, uneven filling of the orbitals or slight distortion can give a site a gradient or an asymmetry that the structure's symmetry forbids. Where it makes a site's atoms differ, the largest is given. An NQR line leaves out the hyperfine field of that order, which would split it.", "The remaining notes are on the crystal's structure and ground state.", "In our tests on oxides, the gap in r²SCAN with a U missed measured ones by 0.5 eV on average, and was about as often too wide as too narrow.", "r²SCAN+U can choose the wrong magnetic order, or give one to a crystal that really has none.", "With a U, an order of the d orbitals can distort a crystal far more than it really does."], "caution": "The crystal's structure or ground state is in some doubt; see the notes after the results.", "structure": {"cell": {"a": 5.689, "b": 5.765, "c": 8.213}, "sites": [["Ba", "4i", 0, 0, 0.2482], ["Fe", "2b", 0, 0.5, 0.5], ["Mo", "2d", 0.5, 0, 0.5], ["O", "4j", 0.5, 0, 0.2654], ["O", "8n", 0.2394, 0.2631, 0]], "relaxed_in": "r²SCAN+U (U = 2.5 eV on Fe and 2.7 eV on Mo)", "starting_structure": "a measured one from the Crystallography Open Database"}, "values": {"sites": {"Ba": {"Vzz_1e21_V_per_m2": -1.03, "asymmetry": 0.79, "isotope": "137Ba", "quadrupole_coupling_size_MHz": 5.88, "highest_NQR_line_MHz": 3.23}, "Fe": {"Vzz_1e21_V_per_m2": 17.8, "asymmetry": 0.14}, "Mo": {"Vzz_1e21_V_per_m2": -1.75, "asymmetry": 0.64, "isotope": "95Mo", "quadrupole_coupling_size_MHz": 0.93, "highest_NQR_line_MHz": 0.261}, "O1": {"Vzz_1e21_V_per_m2": 2.33, "asymmetry": 0.1, "Vzz_axis": "along c (towards a neighbouring Mo)", "isotope": "17O", "quadrupole_coupling_size_MHz": 1.44, "highest_NQR_line_MHz": 0.431}, "O2": {"Vzz_1e21_V_per_m2": 2.62, "asymmetry": 0.1, "Vzz_axis": "along its bonds to Fe and Mo", "isotope": "17O", "quadrupole_coupling_size_MHz": 1.62, "highest_NQR_line_MHz": 0.486}}}, "ground_state": {"method": "r²SCAN+U", "program": "dft", "energy_above_hull_meV_per_atom": 0, "magnetic_order": "antiferromagnetic"}, "notes_on_the_results": {"notes": ["By Löwdin's projections, O1's p orbital along the axis of Vzz holds 1.63 electrons, and the two across it 1.66 each on average; O2's p orbital along the axis of Vzz holds 1.63 electrons, and the two across it 1.67 each on average. These counts move charge from anions to cations, so they compare only between sites with like neighbours, and to about 0.03 electron. So small an imbalance says little about the gradient.", "The remaining notes are on the crystal's structure and ground state.", "The crystal's structure is within 0.1 Å of space group Fm-3m.", "The crystal's relaxation began in space group Fm-3m with 10 atoms in the primitive cell, and didn't keep that symmetry.", "The electrons with a U may settle in several states, and this is the lowest that a search found in this cell."]}, "run_times": {"this_property": ["r²SCAN+U single point with electric field gradients (20 atoms, 160 k-points, spin-polarised): 19 s on 16 vCPUs (AMD EPYC).", "r²SCAN+U single point (20 atoms, 160 k-points, spin-polarised): 23 s on 16 vCPUs (AMD EPYC).", "Together these used 11 vCPU-minutes."]}}